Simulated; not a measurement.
{"formula": "Sr3IrAu", "space_group": "C2/m", "property": "magnetic moments under pressure", "method": {"name": "r²SCAN, from cells of slightly less and more volume with the shape and atoms relaxed, at 0 K", "program": "dft", "known_error": "In our tests of r²SCAN on three strongly magnetic metals, the net moment's fall with pressure was within 12% of the measured one in two of them, but three times too small in YFe₂, and in 29 crystals whose d ln m/d ln V was 1 or more, another meta-GGA found no magnetic order in half, and typically differed by a factor of two in the rest."}, "notes": ["The values leave out spin–orbit coupling."], "caution": "Some of these results are doubtful; see the notes after them.", "structure": {"cell": {"a": 17.073, "b": 4.45, "c": 8.796, "beta": 92.83}, "sites": [["Sr", "4i", 0.0631, 0, 0.1816], ["Sr", "4i", 0.2383, 0, 0.8132], ["Sr", "4i", 0.3959, 0, 0.4292], ["Ir", "4i", 0.2274, 0, 0.4631], ["Au", "4i", 0.3994, 0, 0.0673]], "relaxed_in": "r²SCAN", "starting_structure": "a calculated one from the Alexandria database"}, "values": {"log_moment_slope_with_log_volume": -1.05, "hydrostatic_bulk_modulus_GPa": 24.7}, "ground_state": {"method": "r²SCAN", "program": "dft", "energy_above_hull_meV_per_atom": 69, "magnetic_order": "antiferromagnetic", "kind_of_order_is_decided_in_this_method": false}, "notes_on_the_results": {"notes": ["With 2% less and more volume (steps of 0.02 in ln V), and the shape and atoms relaxed, in the same magnetic order, the pressure changes by +0.54 and −0.45 GPa, which is a bulk modulus of 24.7 GPa. Each 1% of volume changes a by 0.57%, b by 0.13% and c by 0.28%, and the angles too.", "The integral of the spin density's size, which is 0.15 μB per atom, changes by +1.66% when squeezed and by −2.55% when stretched, so d ln m/d ln V is −1.05.", "Its elastic constants didn't settle whether the structure is mechanically stable, and these results are for it with its symmetry kept.", "The remaining notes are on the crystal's structure and ground state.", "The magnetic order is undecided, since the lowest states are too close to rank with confidence. DFT often gives a metal weak moments that the real one lacks, so this one's may not be real.", "Spin–orbit coupling takes the ground state's largest spin moment from 0.26 to 0.17 μB."]}, "run_times": {"this_property": ["r²SCAN relaxation in a fixed cell, 7 runs (20 atoms, 150 k-points, spin-polarised): from 1.7 min to 10 min (both of those: 3 steps) on 16 vCPUs, summing to 32 min."]}}